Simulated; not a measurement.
{"formula": "Ba2HfS4", "space_group": "I4/mmm", "property": "dielectric response", "method": {"name": "r²SCAN perturbation theory for the field, and r²SCAN+rVV10 finite displacements for the vibrations, at 0 K", "program": "dft", "known_error": "In our tests against measurements, in r²SCAN, electronic permittivities over 5, in transition metals' compounds, were typically 16% too high (12 crystals), and static ones from 20 to 40 were 16% off (20, mostly measured at room temperature)."}, "notes": ["In our tests on crystals that have gaps under 1.5 eV and no Pb or Bi, the electronic permittivity was up to 40% off.", "The indices and the reflectance, at normal incidence, hold well below the gap and above the vibrations, and the polarisability is by Clausius and Mossotti's relation. A single permittivity is a mean over directions, and the single index and the reflectance follow from the mean electronic permittivity. The principal indices are listed lowest first, and the birefringence is their spread.", "Tensors have x along a and y in the plane of a and b, and a Born tensor is that of the atom at its site's listed position, with a row for each direction of the field. An element's sites are numbered in the structure's order.", "The listed frequencies are harmonic, at Γ and transverse, with each degenerate set given once. Stability away from Γ wasn't calculated.", "The values leave out spin–orbit coupling.", "The remaining notes are on the crystal's structure and ground state.", "The gap in r²SCAN+rVV10 is typically 20 to 30% too narrow, by our tests."], "values": {"static_permittivity": 28.5, "electronic_permittivity": 6.15, "ionic_permittivity": 22.4, "refractive_index": 2.48, "principal_refractive_indices": [2.401, 2.518, 2.518], "birefringence": 0.117, "reflectance_below_the_gap": 0.181, "electronic_polarisability_Å3_per_formula_unit": 28.8, "static_permittivity_tensor": [[34.8, 0, 0], [0, 34.8, 0], [0, 0, 16.0]], "electronic_permittivity_tensor": [[6.34, 0, 0], [0, 6.34, 0], [0, 0, 5.76]], "born_charges_e": [{"site": "Ba", "mean": 2.71, "tensor": [[2.57, 0, 0], [0, 2.57, 0], [0, 0, 2.99]]}, {"site": "Hf", "mean": 6.57, "tensor": [[7.32, 0, 0], [0, 7.32, 0], [0, 0, 5.08]]}, {"site": "S1", "mean": -3.17, "tensor": [[-2.22, 0, 0], [0, -5.74, 0], [0, 0, -1.53]]}, {"site": "S2", "mean": -2.83, "tensor": [[-2.25, 0, 0], [0, -2.25, 0], [0, 0, -3.99]]}], "infrared_active_frequencies_cm-1": [64, 90, 110, 131, 159, 271, 370], "permittivity_that_each_adds": [2.04, 10.8, 0.04, 5.1, 2.65, 0.73, 1.03], "other_optical_frequencies_cm-1": [61, 116, 137, 151, 320], "highest_polar_longitudinal_frequency_cm-1": 427}, "structure": {"cell": {"a": 4.925, "c": 15.732}, "sites": [["Ba", "4e", 0, 0, 0.3579], ["Hf", "2a", 0, 0, 0], ["S", "4c", 0, 0.5, 0], ["S", "4e", 0, 0, 0.1625]], "relaxed_in": "r²SCAN+rVV10", "starting_structure": "a calculated one from the Materials Project"}, "ground_state": {"method": "r²SCAN+rVV10", "program": "dft", "energy_above_hull_meV_per_atom": 1, "magnetic_order": "none"}, "notes_on_the_results": {"notes": ["Of the 22.4 that the ions add to the mean permittivity, 10.8 comes from the vibration at 90 cm⁻¹ (kinetic energy 71% S and 29% Hf), 5.10 from that at 131 cm⁻¹ (91% S) and 2.65 from that at 159 cm⁻¹ (79% S and 14% Hf). The lowest vibration that adds 0.1 or more is at 64 cm⁻¹ (45% Ba, 34% Hf and 21% S), and adds 2.04. The polar vibrations' mean frequency, weighted by what each adds and taken over inverse squares, is 100 cm⁻¹.", "The lowest optical vibration's kinetic energy is 100% Ba, and the highest one's 95% S.", "The structure's symmetry forbids piezoelectricity."]}, "run_times": {"this_property": ["r²SCAN+rVV10 finite-difference Γ-point phonons with their ground state (7 atoms, 147 k-points): 66 s on 16 vCPUs (AMD EPYC).", "r²SCAN DFPT permittivity and Born charges with their ground state (7 atoms, 147 k-points, 1,872-point k-mesh for the field's response in a reduced basis): 7.3 min on 16 vCPUs (Intel Xeon).", "Together these used 2.2 vCPU-hours."]}}